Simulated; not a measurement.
{"title": "A matched pair for the selective deposition of Ru: Ru(EtCp)₂, with iPrOH as the inhibitor, on Ru(0001) and on SiOCH", "precursor": "Ru(EtCp)₂ [bis(ethylcyclopentadienyl)ruthenium]", "inhibitor": "iPrOH [isopropanol]", "co-reactant": "H₂ [hydrogen]", "series": ["Selective deposition: Ru(EtCp)₂ [bis(ethylcyclopentadienyl)ruthenium], after each inhibitor, on two surfaces. The first is bare Ru(0001), and the second is methylated amorphous SiO₂ (a model of SiOCH), with 2.8 Si–CH₃ and 1.4 OH per nm²"], "method": "Plane-wave PAW DFT, on periodic slabs. Learned potentials quenched any glass and proposed the poses and paths, and r²SCAN+rVV10 refined the lowest, so it gives the structures, bond lengths and charges. The other functionals' energies are single points on those structures, with hybrids only where the slab has a gap. A lower pose or path may exist, and only a few sorts of first reaction were searched. On a layer those were up to three sorts at what is left of the surface, and one attack on the inhibitor.", "known_errors": "Such calculations failed our test of whether they predict a measured selectivity. A kinetic rule, which we fixed beforehand, turned their energies into a call of growth on one surface, on the other, or with no selectivity. It was right for 22 of 50 published cases (44%), where always saying “no selectivity” is right for 25. Of the 25 selective cases it got 6 and had 3 backwards, and it called 9 of the other 25 selective. Where all the functionals agreed it was right for 19 of 38. On 24 further cases it got 11, as does that same guess. This tests the slabs, the energies and that rule together, and says nothing of any one energy's accuracy. The simpler comparisons of rates that are given here weren't tested themselves, and neither they nor the methods' agreement should be read as a forecast of whether or where a film grows. Each surface is one small, ideal patch, which is taken to stay as it is. A rate is that of the most reactive site that was found, however scarce, so a face with few such sites can seem as reactive as one with many. Steps, grain boundaries, dirt, later reactions, the precursor's decomposition in the gas and the growth of nuclei are left out, so a ratio of first steps' rates isn't a film's selectivity. This method's transition states missed our check against measurements: r²SCAN+rVV10 put 18 of 19, mostly of small molecules on silicon and metals, lower against the gas than experiments do, and was off by 0.38 eV on average (76% of their mean size, or 3.7 decades in a rate at 250 °C), and rev-vdW-DF2 by 0.30 eV (59%). A second check judged r²SCAN+rVV10's mean errors by pass marks that we fixed beforehand. Its measurements are mostly of small molecules, and its desorptions mostly of weakly bound ones, near 200 K. The 55 free-energy barriers to desorption from metals were 22% off, mostly too high, which passes, but is no better than guessing one value for all (rev-vdW-DF2 was 30% off, mostly too low, and misses). Without Au and Ag r²SCAN+rVV10's error is 32%, which would miss. The 31 on bare oxides and graphite were 18% off, which passes (rev-vdW-DF2 was 29% off, and misses). The 20 prefactors of desorption were 1.5 decades off, mostly too high, which only just passes, but is no better than guessing one value for all. The 16 free-energy barriers to a first reaction on metals were 26% off, mostly too low, which misses (rev-vdW-DF2 was 26% off, mostly too low, and misses). The 14 free-energy barriers to a layer's decomposition on metals were 51% off, mostly too high, which misses, and is no better than guessing one value for all (rev-vdW-DF2 was 50% off, and misses). The worst was four times too high, in a perfect layer that left its fragments no free site, and 3 more layers gave no value. The 10 chances that a precursor reacts at a collision were 4.2 decades off, too high in 8, which misses, and is no better than guessing one value for all (rev-vdW-DF2 was 4.0 decades off, too high in 8, and misses). About half of those references are our estimates from the dose that saturates a face, whereas the calculation is for its best site. The 12 chances that H₂ or CH₄ reacts at a collision with a metal were 1.6 decades off, too high in 12, which passes (rev-vdW-DF2 was 1.0 decades off, too high in 10, and passes). The 43 full layers' densities were 27% off, which misses. On metals the outcome was right for 42 of 43 molecules that react on heating, and 18 of 27 that leave whole, which misses. Another 5 of its slowest cases hadn't ended. No rate was checked for a precursor of Mo, Ru or Hf, on a native oxide, or for any precursor on a layer. The SiOCH slab may not be in its lowest form. ", "definitions": "Energies are electronic ones, in eV, with no zero-point term. A binding energy, a top and a reaction energy count from the surface and the molecule apart, and are negative where they lie lower. A reaction's top is its highest saddle, or what stands in for one, and its products may lie higher still. Its barrier is that top above the whole molecule's bound state, as it's given. No barrier was searched between that state and the gas or a path's start, so the desorption barrier is taken as the binding's size. A reaction's values are those of the site where its path was followed, and its product may lie lower at another. A table of the fastest reaction's rates takes each method's own fastest at each temperature. But on a layer each reaction's way in from the gas was followed too, and gives the top where it's the harder step. A layer's loss counts from the intact layer, with any co-reactant apart. It's that of one of the better-held molecules, so a weaker one may go sooner, and the last ones later. A method that has no value for it is given r²SCAN+rVV10's in the fates. Those and the uptakes are a freshly dosed layer's, before any co-reactant. A star marks what is bound to the surface, and ·H a molecule or ligand that has taken up a hydrogen.", "rates": {"about": "Rates are by transition-state theory, from each named method's energies on r²SCAN+rVV10's structures, with a value for each temperature. The spread is the range of the methods' logarithms. rev-vdW-DF2 and optB88-vdW are close kin, so their agreement shows little. Gases are ideal, with their translation, rigid rotation, symmetry number and spin. Calculated vibrations are r²SCAN+rVV10's harmonic ones, of the whole molecule and of the surface's light atoms that it engages. A small imaginary one counts as real, and any under 50 cm⁻¹ is raised to that. Estimated vibrations come from a rule of ours, which turns a gas's rigid motions into soft vibrations and is fitted to calculated ones, so their prefactors are only typical ones. On 919 calculated states, most of them outside that fit, it misses the free energy's thermal part by 12% on average (about 13-fold in a rate at 280 °C), and by far more with bulky ligands, so it's shifted to match a like calculated state where there is one. For a bulky precursor that is bonded or reacting on an insulator's layer, that shift instead comes from fits of ours to how tightly its structure is held, made on about 4,000 calculated states. With each face left out in turn, they miss those states' thermal part by 5% on average (about threefold in a rate at 250 °C). They're less sure in the most crowded states, and at a top that is no saddle. On a conductor's layer the same fits are used, and are less sure, since they were made on insulators. They're corrected there by half of their mean miss on the clean face, for that precursor or else for others. Every site is taken to cover 0.2 nm², to match the calculated one, to ignore its neighbours and to trap each molecule that strikes it while it's empty. Desorption follows from that by detailed balance. “At once” marks a constant over kT/h, about 10¹³ s⁻¹, where this theory fails and no spread is given. A reaction's rate is how fast an unreacted site is converted for good, if that were its only reaction. A product can fall back until its by-product leaves, or until a further step uses it up, which is assumed to take a second. Only the time that a site spends unreacted is counted, so a rate can exceed that step's. A layer's group that leaves as a molecule counts as lost only once it's in the gas. An H atom that splits off an arriving molecule on a metal is assumed not to return. The rate includes the wait for a molecule, so it can't exceed the collisions, and methods that all reach that limit may still differ on the barrier. Tunnelling, other conformers and a weakly bound molecule's free gliding are left out, so the spread isn't the whole error. These are single steps on an ideal face, and not rates of growth.", "celsius": [150, 250, 350], "pressures_Pa": {"precursor": 10, "inhibitor": 100, "co-reactant": 100}}, "surfaces": {"Ru(0001)": {"is": "bare Ru(0001)", "work_function_eV": {"r²SCAN+rVV10": 5.15}}, "SiOCH": {"is": "methylated amorphous SiO₂ (a model of SiOCH), with 2.8 Si–CH₃ and 1.4 OH per nm²", "note": "This is one patch of 1.5 nm² of one glass, whose sites differ from each other and from other patches'. It has strained small rings, and hollows about 5 Å deep. Its methyls are all on top, where a real low-k film also has them inside, and often pores.", "slab's_band_edges_from_the_vacuum_eV": {"r²SCAN+rVV10": {"highest_filled": -7.73, "lowest_empty": -1.43}, "HSE06-D3(BJ)": {"highest_filled": -8.57, "lowest_empty": -1.24}}}}, "precursor_on_the_clean_surfaces": {"Ru(0001)": {"cell": "1.01 nm², 64 atoms before the gas, 3×3 k-points and 510 eV", "doubts": ["Some of these results are doubtful; see the notes after them."], "whole_molecule": {"held_by": "3 bonds between its Ru and the face's Ru and 5 bonds between its C and the face's Ru", "shortest_distances_Å": {"its Ru to the face's Ru": 2.56, "its C to the face's Ru": 2.14}, "its_most_stretched_bond": "Ru–C, by 114%", "bader_charge_of_the_bound_molecule_e": -0.38, "binding_energy_eV": {"r²SCAN+rVV10": -3.15, "rev-vdW-DF2": -2.7, "optB88-vdW": -2.62, "spread": "0.53 eV (17%)"}, "vibrations": "calculated", "desorption": {"log10_prefactor_per_second_at_250_C": 18.1, "log10_rate_constant_per_second": {"r²SCAN+rVV10": [-20.3, -13.0, -8.0], "rev-vdW-DF2": [-15.0, -8.6, -4.3], "optB88-vdW": [-14.0, -7.9, -3.7], "spread": [6.3, 5.1, 4.3]}}}, "fastest_reaction_by_r²SCAN+rVV10_at_250_C": {"equation": "Ru(EtCp)₂ → C₁₄H₁₇Ru* + H*, by C–H scission", "doubts": ["Its top is the highest structure on the lowest way through all that DFT's search calculated, and may be no true saddle.", "Some of these results are doubtful; see the notes after them."], "sort": "scission of one of its C–H bonds", "lengths_at_its_top_Å": {"C–H, parting": 1.44}, "bader_charge_of_the_gas's_atoms_at_its_end_e": -0.59, "barrier_eV": {"r²SCAN+rVV10": 0.21, "rev-vdW-DF2": 0.18, "optB88-vdW": 0.22, "spread": "0.04 eV (19%)"}, "reaction_energy_eV": {"r²SCAN+rVV10": -3.94, "rev-vdW-DF2": -3.44, "optB88-vdW": -3.31, "spread": "0.63 eV (16%)"}, "vibrations": "calculated", "log10_prefactor_per_second_at_250_C": 13.0, "notes_on_the_results": {"doubts": ["An approximate top stands in for its transition state, so its rate is rough.", "On its path the molecule comes near its periodic image, so the values include that contact."]}}, "log10_rate_of_the_fastest_reaction_per_site_per_second": {"r²SCAN+rVV10": [4.2, 4.1, 4.1], "rev-vdW-DF2": [4.2, 4.1, 4.1], "optB88-vdW": [4.2, 4.1, 4.1], "spread": [0.0, 0.0, 0.0]}, "other_reactions": [{"equation": "Ru(EtCp)₂ → Ru(EtCp)* + EtCp*", "no_result": "DFT followed it, but its top, its product or its rate was unsound, so its values are left out. As calculated it wasn't clearly faster than those that are given, though it might be."}], "notes_on_the_results": {"doubts": ["The bound molecule comes within 2.3 Å of its periodic image, so its energy includes that contact.", "The bound molecule has a bond far longer than in the gas (Ru–C, by 114%), so it's only loosely called whole. Its binding, and the barriers that count from it, are those of a molecule that has already opened or partly come apart."]}}, "SiOCH": {"cell": "1.45 nm², 109 atoms before the gas, 1×1 k-points and 540 eV", "whole_molecule": {"held_by": "no bond or hydrogen bond, going by distances", "shortest_distances_Å": {"its C to the face's H": 2.1}, "bader_charge_of_the_bound_molecule_e": 0.03, "binding_energy_eV": {"r²SCAN+rVV10": -0.84, "rev-vdW-DF2": -0.77, "optB88-vdW": -1.1, "HSE06-D3(BJ)": -0.97, "ωB97M-V": -0.9, "spread": "0.33 eV (39%)"}, "vibrations": "calculated", "desorption": {"log10_prefactor_per_second_at_250_C": 17.3, "log10_rate_constant_per_second": {"r²SCAN+rVV10": [8.6, 10.3, 11.4], "rev-vdW-DF2": [9.3, 10.9, 11.9], "optB88-vdW": [5.5, 7.8, 9.3], "HSE06-D3(BJ)": [7.0, 9.0, 10.3], "ωB97M-V": [7.8, 9.6, 10.8], "spread": [3.8, 3.1, 2.6]}}}, "fastest_reaction_by_r²SCAN+rVV10_at_250_C": {"equation": "O–H* + Ru(EtCp)₂ → O–Ru(EtCp)* + EtCpH", "doubts": ["Some of these results are doubtful; see the notes after them."], "sort": "exchange of its EtCp with the face's O–H", "lengths_at_its_top_Å": {"O–H, parting": 1.24, "H–C, forming": 1.35, "Ru–O, forming": 2.17}, "barrier_eV": {"r²SCAN+rVV10": 2.02, "rev-vdW-DF2": 1.98, "optB88-vdW": 1.91, "HSE06-D3(BJ)": 2.21, "ωB97M-V": 2.35, "spread": "0.44 eV (22%)"}, "reaction_energy_with_the_by_product_in_the_gas_eV": {"r²SCAN+rVV10": 1.98, "rev-vdW-DF2": 1.89, "optB88-vdW": 1.57, "HSE06-D3(BJ)": 1.96, "ωB97M-V": 2.02, "spread": "0.45 eV (23%)"}, "desorption_barrier_of_the_by_product_eV": {"r²SCAN+rVV10": 1.73, "rev-vdW-DF2": 1.62, "optB88-vdW": 1.71, "HSE06-D3(BJ)": 1.57, "ωB97M-V": 1.57, "spread": "0.16 eV (9%)"}, "vibrations": "calculated", "log10_prefactor_per_second_at_250_C": 12.2, "notes_on_the_results": {"doubts": ["A stretch of its way has no located saddle, and a higher one may lie there."]}}, "log10_rate_of_the_fastest_reaction_per_site_per_second": {"r²SCAN+rVV10": [-18.6, -14.5, -11.5], "rev-vdW-DF2": [-17.8, -13.6, -10.9], "optB88-vdW": [-13.9, -10.6, -8.3], "HSE06-D3(BJ)": [-18.7, -14.3, -11.4], "ωB97M-V": [-19.5, -15.1, -12.5], "spread": [5.6, 4.5, 4.2]}}}, "inhibitor_on_the_clean_surfaces": {"Ru(0001)": {"cell": "1.01 nm², 64 atoms before the gas, 3×3 k-points and 540 eV", "whole_molecule": {"held_by": "1 bond between its O and the face's Ru", "shortest_distances_Å": {"its O to the face's Ru": 2.24}, "bader_charge_of_the_bound_molecule_e": 0.02, "binding_energy_eV": {"r²SCAN+rVV10": -1.09, "rev-vdW-DF2": -0.89, "optB88-vdW": -0.94, "spread": "0.20 eV (18%)"}, "vibrations": "calculated", "desorption": {"log10_prefactor_per_second_at_250_C": 16.6, "log10_rate_constant_per_second": {"r²SCAN+rVV10": [4.5, 6.8, 8.4], "rev-vdW-DF2": [6.9, 8.8, 10.0], "optB88-vdW": [6.3, 8.3, 9.6], "spread": [2.4, 2.0, 1.6]}}}, "fastest_reaction_by_r²SCAN+rVV10_at_250_C": {"equation": "iPrOH → OiPr* + H*, by O–H scission", "sort": "scission of its O–H bond", "lengths_at_its_top_Å": {"O–H, parting": 1.42}, "bader_charge_of_the_gas's_atoms_at_its_end_e": -0.78, "barrier_eV": {"r²SCAN+rVV10": 0.75, "rev-vdW-DF2": 0.7, "optB88-vdW": 0.76, "spread": "0.06 eV (8%)"}, "top_eV": {"r²SCAN+rVV10": -0.34, "rev-vdW-DF2": -0.19, "optB88-vdW": -0.18, "spread": "0.16 eV (47%)"}, "vibrations": "calculated and estimated", "log10_prefactor_per_second_at_250_C": 12.7}, "log10_rate_of_the_fastest_reaction_per_site_per_second": {"r²SCAN+rVV10": [5.5, 5.4, 5.2], "rev-vdW-DF2": [5.3, 4.8, 4.3], "optB88-vdW": [5.2, 4.7, 4.2], "spread": [0.3, 0.7, 1.0]}, "other_reactions": [{"equation": "iPrOH → C₃H₇O* + H*, by C–H scission", "doubts": ["Some of these results are doubtful; see the notes after them."], "notes_on_the_results": {"doubts": ["Its reaction energy is that of a lower form of the product, to which no way was calculated."]}}]}, "SiOCH": {"cell": "1.45 nm², 109 atoms before the gas, 1×1 k-points and 540 eV", "whole_molecule": {"held_by": "1 hydrogen bond between its O and the face's H and 1 hydrogen bond between its H and the face's O", "shortest_distances_Å": {"its O to the face's H": 1.7, "its H to the face's O": 2.22}, "bader_charge_of_the_bound_molecule_e": 0.03, "binding_energy_eV": {"r²SCAN+rVV10": -0.84, "rev-vdW-DF2": -0.79, "optB88-vdW": -0.96, "HSE06-D3(BJ)": -0.85, "ωB97M-V": -0.86, "spread": "0.17 eV (20%)"}, "vibrations": "calculated", "desorption": {"log10_prefactor_per_second_at_250_C": 17.0, "log10_rate_constant_per_second": {"r²SCAN+rVV10": [8.3, 10.0, 11.1], "rev-vdW-DF2": [8.9, 10.5, 11.5], "optB88-vdW": [6.9, 8.8, 10.1], "HSE06-D3(BJ)": [8.2, 9.9, 11.0], "ωB97M-V": [8.1, 9.9, 11.0], "spread": [2.0, 1.7, 1.4]}}}, "fastest_reaction_by_r²SCAN+rVV10_at_250_C": {"equation": "OH* + iPrOH → OiPr* + H₂O", "sort": "condensation of its O–H with the face's O–H group", "lengths_at_its_top_Å": {"O–H, parting": 1.13, "Si–O, parting": 1.87, "H–O, forming": 1.31, "Si–O, forming": 1.79}, "barrier_eV": {"r²SCAN+rVV10": 1.34, "rev-vdW-DF2": 1.33, "optB88-vdW": 1.35, "HSE06-D3(BJ)": 1.42, "ωB97M-V": 1.4, "spread": "0.09 eV (7%)"}, "top_eV": {"r²SCAN+rVV10": 0.49, "rev-vdW-DF2": 0.54, "optB88-vdW": 0.39, "HSE06-D3(BJ)": 0.58, "ωB97M-V": 0.55, "spread": "0.19 eV (39%)"}, "reaction_energy_with_the_by_product_in_the_gas_eV": {"r²SCAN+rVV10": -0.27, "rev-vdW-DF2": -0.27, "optB88-vdW": -0.39, "HSE06-D3(BJ)": -0.32, "ωB97M-V": -0.33, "spread": "0.12 eV (44%)"}, "desorption_barrier_of_the_by_product_eV": {"r²SCAN+rVV10": 0.29, "rev-vdW-DF2": 0.24, "optB88-vdW": 0.3, "HSE06-D3(BJ)": 0.25, "ωB97M-V": 0.27, "spread": "0.06 eV (21%)"}, "vibrations": "calculated", "log10_prefactor_per_second_at_250_C": 11.5}, "log10_rate_of_the_fastest_reaction_per_site_per_second": {"r²SCAN+rVV10": [-6.2, -5.1, -4.3], "rev-vdW-DF2": [-6.8, -5.5, -4.7], "optB88-vdW": [-5.1, -4.1, -3.5], "HSE06-D3(BJ)": [-7.2, -5.9, -5.0], "ωB97M-V": [-6.9, -5.6, -4.7], "spread": [2.1, 1.8, 1.5]}, "other_reactions": [{"equation": "iPrOH → OiPr* + H*, by O–H scission, opening one of the face's Si–O bonds", "notes_on_the_results": {"doubts": ["At 250 °C its product mostly falls back."]}}]}}, "inhibitor_layers": {"Ru(0001)": {"form": "a layer of C₃H₇O from iPrOH, held by O–Ru bonds (iPrOH → C₃H₇O* + ½ H₂)", "molecules_in_the_cell": 6, "molecules_per_nm2": 3.8, "height_Å": 4.6, "bonds_to_the_face": {"O–Ru": {"for_each_molecule": 3.0, "mean_Å": 2.17}}, "share_of_the_face_hidden_from_above": 0.88, "widest_opening_from_above_Å": 2.4, "widest_opening_with_one_missing_Å": 3.6, "energy_of_adding_the_first_eV": {"r²SCAN+rVV10": -1.24, "rev-vdW-DF2": -1.09, "optB88-vdW": -1.18, "spread": "0.15 eV (12%)"}, "loss_by_heat": {"equation": "C₃H₇O* → C₃H₆O + H*", "doubts": ["Some of these results are doubtful; see the notes after them."], "top_eV": {"r²SCAN+rVV10": 0.93, "rev-vdW-DF2": 0.89, "optB88-vdW": 0.92, "spread": "0.04 eV (4%)"}, "reaction_energy_with_the_by_product_in_the_gas_eV": {"r²SCAN+rVV10": 1.16, "rev-vdW-DF2": 0.92, "optB88-vdW": 1.09, "spread": "0.24 eV (21%)"}, "vibrations": "calculated", "log10_rate_per_molecule_per_second": {"r²SCAN+rVV10": [4.2, 5.9, 7.1], "rev-vdW-DF2": [4.6, 6.3, 7.4], "optB88-vdW": [4.2, 5.9, 7.1], "spread": [0.4, 0.4, 0.3]}, "notes_on_the_results": {"doubts": ["A stretch of its way has no located saddle, and a higher one may lie there.", "The layer is crowded, in that its weakest molecule gains 0.4 eV less than a lone one in r²SCAN+rVV10. Any one molecule's loss can relieve that, so a fast loss may only thin the layer."]}}}, "SiOCH": {"form": "a layer of C₃H₇O from iPrOH, held by O–Si bonds, in place of some of the face's OH (iPrOH + OH* → C₃H₇O* + H₂O)", "doubts": ["Some of these results are doubtful; see the notes after them."], "molecules_in_the_cell": 1, "molecules_per_nm2": 0.7, "height_Å": 2.1, "bonds_to_the_face": {"O–Si": {"for_each_molecule": 1.0, "mean_Å": 1.61}}, "share_of_the_face_hidden_from_above": 0.17, "widest_opening_from_above_Å": 10.9, "face's_protons_left_in_the_cell": {"O–H": 1}, "energy_of_adding_the_first_eV": {"r²SCAN+rVV10": -0.27, "rev-vdW-DF2": -0.27, "optB88-vdW": -0.39, "HSE06-D3(BJ)": -0.32, "ωB97M-V": -0.33, "spread": "0.12 eV (44%)"}, "notes_on_the_results": {"doubts": ["By r²SCAN+rVV10 this form wouldn't be taken up in 100 s at 100 Pa and then stay for a second, between 100 and 300 °C, so the layer may not form.", "The layer that we call full hides 17% of the face, not counting the face's own groups, and has an opening 10.9 Å wide. Molecules in another form might fill that."]}}}, "precursor_on_a_full_layer": {"Ru(0001)": {"note": "These take the layer as given, though r²SCAN+rVV10 doesn't show it to stay at 150 or 250 or 350 °C.", "cell": "1.57 nm², with 166 atoms in the slab and its layer, 2×2 k-points and a cutoff of 540 eV", "not_searched": ["The clean face's reaction Ru(EtCp)₂ → Ru(EtCp)* + EtCp* wasn't searched here."], "whole_molecule": {"held_by": "no bond or hydrogen bond, going by distances", "shortest_distances_Å": {"its Ru to an inhibitor's H": 3.1}, "height_of_its_Ru_above_the_undisturbed_layer's_highest_heavy_atom_Å": 3.5, "bader_charge_of_the_bound_molecule_e": 0.01, "binding_energy_eV": {"r²SCAN+rVV10": -0.64, "rev-vdW-DF2": -0.54, "optB88-vdW": -0.8, "spread": "0.26 eV (41%)"}, "vibrations": "estimated", "desorption": {"log10_rate_constant_per_second": {"r²SCAN+rVV10": [12.0, "at once", "at once"], "rev-vdW-DF2": ["at once", "at once", "at once"], "optB88-vdW": [10.0, 11.6, 12.7]}}}, "fastest_reaction_by_r²SCAN+rVV10_at_250_C": {"equation": "Ru(EtCp)₂ → C₁₄H₁₇Ru* + H*, by C–H scission", "doubts": ["Some of these results are doubtful; see the notes after them."], "sort": "scission of one of its C–H bonds", "lengths_at_its_top_Å": {"C–H, parting": 1.53}, "barrier_eV": {"r²SCAN+rVV10": 0.92, "rev-vdW-DF2": 1.34, "optB88-vdW": 1.44, "spread": "0.52 eV (57%)"}, "top_eV": {"r²SCAN+rVV10": 0.28, "rev-vdW-DF2": 0.79, "optB88-vdW": 0.64, "spread": "0.51 eV (182%)"}, "reaction_energy_eV": {"r²SCAN+rVV10": -0.43, "optB88-vdW": 0.0}, "vibrations": "estimated", "log10_prefactor_per_second_at_250_C": 11.8, "notes_on_the_results": {"doubts": ["By r²SCAN+rVV10 at 250 °C its H could return within a second, so its rate holds only if that H is carried off.", "Its saddle wasn't followed down to the reactants and the products.", "The search moved inhibitors by up to 2.7 Å across the face, and the energies include that. No barrier to those moves was calculated, so the layer may block more than this shows."]}}, "log10_rate_of_the_fastest_reaction_per_site_per_second": {"r²SCAN+rVV10": [-4.5, -4.1, -3.9], "rev-vdW-DF2": [-10.6, -9.1, -8.0], "optB88-vdW": [-8.7, -7.6, -6.7], "spread": [6.1, 5.0, 4.1]}}, "SiOCH": "It wasn't calculated, since this layer isn't shown to stay at any of these temperatures, by any of the methods."}, "precursor_on_a_layer_with_one_molecule_missing": {"SiOCH": "It wasn't calculated, since this layer isn't shown to stay at any of these temperatures, by any of the methods."}, "comparison": {"about": "These are calculated steps on ideal slabs, and no forecast of whether or where a film grows, even where the methods agree. A rule that we built on such steps called 22 of 50 published cases of selective deposition rightly (44%), where always saying “no selectivity” gets 25. What follows comes from the same states as the rates above. The precursor's uptake is how often an empty site gains it for at least a second. Where the bound molecule stays that long, every collision is assumed to count, less any that a calculated saddle before that state turns back. Otherwise it's the collisions times the chance of its likeliest reaction that leaves its central atom there. It has a range where a product can fall back or carry that atom off, or where the whole molecule, if it ignored its neighbours, would fill most sites but leaves within a second, as the further step that uses that state up takes a second or no time. Where r²SCAN+rVV10 has a by-product leave within that second, its calculated exit is the further step, and gives no range. By our own criterion the inhibitor stays where a lone molecule takes the layer's form within 100 s at 100 Pa, and then can't return to the gas within a second. A form that loses an H to a metal, or an acidic one to a bare metallic nitride's N or a metal's adsorbed O (whose hop to the metal is assumed), stays instead unless it's over 0.2 eV uphill in free energy, with that H adsorbed or gone as H₂ at 0.1 Pa, and always where we lack the H's energy. The layer is then taken to be complete, unless heat removes one of its molecules, or takes one over the top of a scission on a metal (other than a β hydrogen's), within a second, which may only thin it, and the precursor then has no rate. Nor has it where a form that wouldn't last crosses such a top, or loses one of two fragments other than H, sooner than it returns to the gas. Otherwise, where no form stays the surface is taken to be clean, though a few molecules may still break there, and where only another form does, whose layer wasn't calculated, the precursor has no rate. A layer is full by our own cut-off on what a further molecule gains, and a missing molecule's site is as it was before the inhibitor came. Further bonds, cross-links and reactions of a molecule's leftover ligands are left out, and only a few sorts of loss were searched. A form that has given off a by-product is assumed not to return, though on a hydroxylated oxide it might, by taking a neighbouring OH's proton.", "the_inhibitor's_fate": {"Ru(0001)": {"r²SCAN+rVV10": ["thins or decomposes", "thins or decomposes", "thins or decomposes"], "rev-vdW-DF2": ["thins or decomposes", "thins or decomposes", "thins or decomposes"], "optB88-vdW": ["thins or decomposes", "thins or decomposes", "thins or decomposes"]}, "SiOCH": {"r²SCAN+rVV10": ["reacts too slowly to stay", "reacts too slowly to stay", "reacts too slowly to stay"], "rev-vdW-DF2": ["reacts too slowly to stay", "reacts too slowly to stay", "reacts too slowly to stay"], "optB88-vdW": ["reacts too slowly to stay", "reacts too slowly to stay", "reacts too slowly to stay"], "HSE06-D3(BJ)": ["reacts too slowly to stay", "reacts too slowly to stay", "reacts too slowly to stay"], "ωB97M-V": ["reacts too slowly to stay", "reacts too slowly to stay", "reacts too slowly to stay"]}}, "log10_of_the_precursor's_uptake_on_Ru(0001)_over_that_on_SiOCH": {"without the inhibitor": {"r²SCAN+rVV10": ["18.8 to 22.8", 18.6, 15.6], "rev-vdW-DF2": ["19.1 to 22.0", 17.8, 15.0], "optB88-vdW": ["14.4 to 18.1", 14.7, 12.4], "spread": [4.7, 3.9, 3.2]}}, "at_250_C": {"the inhibitor": "By r²SCAN+rVV10, on Ru(0001) the inhibitor thins or decomposes, and on SiOCH it reacts too slowly to stay. On Ru(0001) heat removes a better-held molecule of the layer in very roughly 10^-6 s (C₃H₇O* → C₃H₆O + H*, +1.2 eV). What that leaves can differ from the calculated gap.", "without the inhibitor": "By r²SCAN+rVV10, on Ru(0001) the precursor binds by 3.2 eV and stays, and is assumed to be taken up at every collision, which is an upper limit, as any barrier on its way in is left out. On Ru(0001) its bound state already has a bond far longer than in the gas, and so is partly reacted. On SiOCH the precursor is taken up by reacting (O–H* + Ru(EtCp)₂ → O–Ru(EtCp)* + EtCpH), at under 10^-10 s⁻¹. On SiOCH part of that reaction's way has no calculated top, so the rate may be too high. Its calculated uptake is at least tenfold faster on Ru(0001) by all 3 methods."}}, "run_times": {"about": "Measured hours of all the calculations that this pair draws on, most of which other records share. A card is a GPU.", "programs": ["dft", "dft", "PET-MAD-S 1.6.0", "simple-dftd3 1.7"], "r²SCAN+rVV10": {"core_hours": 1983.32, "card_hours": 0.3}, "rev-vdW-DF2": {"core_hours": 306.19}, "optB88-vdW": {"core_hours": 245.91}, "HSE06-D3(BJ)": {"core_hours": 3.97, "card_hours": 0.07}, "ωB97M-V": {"core_hours": 9.5, "card_hours": 0.15}, "searches, and other runs": {"core_hours": 697.4, "card_hours": 0.2}}}